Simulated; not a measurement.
{"formula": "Na5V3F12", "space_group": "P-62m", "property": "Bader charges", "method": {"name": "r²SCAN+U (U = 1 eV on V), with Bader's analysis of the density", "program": "our DFT code", "known_error": "In our tests on over 100 crystals, our DFT code's and VASP's mean charges of an element differed by 0.01 e in the median, and by about 0.3 e at most, in perchlorates, where our DFT code's match a calculation with all the electrons."}, "notes": ["A Bader charge is not an oxidation state: in a salt it's usually smaller, and in an alloy it also counts how the atoms share the space.", "Our own script averages the atoms' charges, and gives any maximum of the density on a bond between two like atoms of a non-metal or metalloid to those atoms.", "Electrons between the atoms, as in an electride, count as an atom's unless the density has a maximum there.", "The remaining notes are on the crystal's structure and ground state.", "r²SCAN+U can choose the wrong magnetic order, or give one to a crystal that really has none."], "caution": "The crystal's structure or ground state is in some doubt; see the notes after the results.", "values": {"mean_charges_e": {"Na": 0.91, "V": 1.78, "F": -0.82}, "mean_basin_volumes_Å3": {"Na": 8.1, "V": 9.4, "F": 14.4}}, "structure": {"cell": {"a": 9.414, "c": 3.188}, "sites": [["Na", "2c", "1/3", "2/3", 0], ["Na", "3f", 0.2953, 0, 0], ["V", "3g", 0.6699, 0, 0.5], ["F", "3f", 0.5353, 0, 0], ["F", "3f", 0.8081, 0, 0], ["F", "6k", 0.2016, 0.4468, 0.5]], "relaxed_in": "r²SCAN+U (U = 1 eV on V)", "starting_structure": "a calculated one from the Alexandria database"}, "ground_state": {"method": "r²SCAN+U", "program": "our DFT code", "energy_above_hull_meV_per_atom": 13, "magnetic_order": "ferromagnetic", "kind_of_order_is_decided_in_this_method": false}, "notes_on_the_results": {"notes": ["The remaining notes are on the crystal's structure and ground state.", "The magnetic order is undecided, since the lowest states are too close to rank with confidence.", "The crystal comes out as a metal with its U, which suits insulators: a U favours moments, and an order of charges or orbitals that would open a gap can be missed."]}, "run_times": {"this_property": ["Our DFT code, r²SCAN+U single point with Bader charges (20 atoms, 576 k-points, spin-polarised): 70 s on 16 vCPUs (Intel Xeon)."]}}